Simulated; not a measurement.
{"formula": "BaSrCu2As2", "space_group": "P-3m1", "property": "relaxed structure and formation energy", "method": {"name": "r²SCAN", "program": "dft", "known_error": "On compounds other than oxides and halides in our tests, it missed measured formation enthalpies by 0.06 eV per atom and volumes by 1.6% on average. Its competing phases and elements may have used one too. Put on one zero, their energies agreed within 0.13 meV per atom in nine of ten, but about one magnetic run in fifty ended in another state."}, "notes": ["A learned potential took the relaxation's first steps, and DFT finished it. No distortion of lower symmetry was looked for, except any that an order of spins or orbitals brings, so the crystal may be unstable against one.", "The hull is built from a list of measured and predicted phases of these elements, in the same method. Most of those were relaxed by a learned potential and then loosely by DFT, which in a few left the potential's cell as it was.", "In our tests the cohesive energies of 22 transition metals missed by 0.4 eV per atom on average, and a compound carries its elements' errors in proportion.", "Our list of phases has no other structure of this formula, so none was compared."], "caution": "Some of these results are doubtful; see the notes after them.", "structure": {"cell": {"a": 4.289, "c": 8.913}, "sites": [["Ba", "1a", 0, 0, 0], ["Sr", "1b", 0, 0, 0.5], ["Cu", "2d", "1/3", "2/3", 0.2628], ["As", "2d", "1/3", "2/3", 0.7385]], "relaxed_in": "r²SCAN", "before_relaxation": {"source": "a calculated one from the Open Quantum Materials Database", "space_group": "P-3m1", "cell": {"a": 4.315, "c": 8.915}, "sites": [["Ba", "1a", 0, 0, 0], ["Sr", "1b", 0, 0, 0.5], ["Cu", "2d", "1/3", "2/3", 0.261], ["As", "2d", "1/3", "2/3", 0.7376]]}}, "values": {"formation_energy_eV_per_atom": -0.923, "energy_above_hull_meV_per_atom": 1, "cohesive_energy_eV_per_atom": 3.82, "band_gap_eV": 0.0, "states_at_fermi_level_per_eV_per_atom": 0.06, "unenhanced_sommerfeld_coefficient_mJ_per_K2_per_mol_of_atoms": 0.14, "density_g_per_cm3": 5.87, "volume_Å3_per_atom": 23.67, "magnetic_order": "none", "dimensions_of_bonding": 3, "is_polar": false, "nearest_neighbours_Å": {"Cu–As": 2.48, "Sr–Cu": 3.26, "Ba–As": 3.4}, "neighbours": {"Ba": "6 As at 3.40 Å and 6 Cu at 3.41 Å [BaAs₆ octahedron, angles 78 to 102°]", "Sr": "6 Cu at 3.26 Å and 6 As at 3.26 Å [SrAs₆ octahedron, angles 82 to 98°]", "Cu": "3 As at 2.48 Å and 3 Sr at 3.26 Å [CuAs₃ trigonal plane]", "As": "3 Cu at 2.48 Å, 3 Sr at 3.26 Å and 3 Ba at 3.40 Å [AsCu₃Sr₃Ba₃ tricapped trigonal prism]"}, "lowest_mixture_of_other_formulas": [{"formula": "BaCuAs", "space_group": "P6_3/mmc", "share_of_atoms": 0.5, "formation_energy_eV_per_atom": -0.905, "structure_is_from": "the Materials Project"}, {"formula": "SrCuAs", "space_group": "P6_3/mmc", "share_of_atoms": 0.5, "formation_energy_eV_per_atom": -0.944, "structure_is_from": "the Materials Project"}], "energy_above_that_mixture_meV_per_atom": 1}, "notes_on_the_results": {"notes": ["The states at the Fermi level are averaged over about 0.1 eV. Its bands overlap so little that this average may be what gives it most of them, so they and the Sommerfeld coefficient are only rough.", "Through its 6 As, Ba shares faces with 2 Sr, edges with 6 Ba and 6 Cu, and corners with 12 Sr and 6 Cu. Through its 6 As, Sr shares faces with 2 Ba, edges with 6 Sr and 6 Cu, and corners with 12 Ba and 6 Cu. Through its 3 As, Cu shares edges with 3 Ba and 3 Sr, and corners with 3 Ba, 3 Sr and 6 Cu (Cu–As–Cu 120°).", "The formation energy is relative to bcc Ba, fcc Sr (ferromagnetic in r²SCAN, unlike the real metal; the moments lower that metal by about 8 meV per Sr atom), fcc Cu and black As (not its usual form).", "The relaxed crystal is itself among the listed phases, one from OQMD.", "No lower state came from starting with parallel spins.", "It has no gap, as the valence and conduction bands overlap, by at least 0.14 eV.", "Its bands, in r²SCAN, touch or overlap only slightly, and that functional can close a real gap."]}, "run_times": {"relaxation_and_ground_state": ["The learned potential PET-MAD, first guess at the structure, which DFT may not use (6 atoms): 11 s on 4 vCPUs (AMD EPYC).", "r²SCAN single point, 5 runs (6 atoms): from 7 s (81 k-points, spin-polarised) to 22 s (882 k-points) on 4 vCPUs (AMD EPYC), summing to 57 s.", "r²SCAN relaxation (6 atoms, 375 k-points, 4 steps): 21 s on 4 vCPUs (AMD EPYC).", "r²SCAN single point with band energies, 3 runs (6 atoms, 405 k-points): from 12 s (bands at 12 k-points) to 31 s (bands at 208 k-points) on 4 vCPUs (AMD EPYC), summing to 63 s.", "r²SCAN single point with band energies (6 atoms, 405 k-points, bands at 582 k-points): 14 s on 16 vCPUs (AMD EPYC).", "Together these used 14 vCPU-minutes."]}}